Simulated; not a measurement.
{"formula": "YScRuIr", "space_group": "F-43m", "property": "Mössbauer parameters", "of": {"nucleus": "99Ru"}, "method": {"name": "r²SCAN", "program": "dft", "known_error": "In our tests its isomer shifts missed 11 measured ones by 0.06 mm/s on average, of a range of 1.9."}, "notes": ["The parameters are for atoms at rest. Velocities are for the γ ray of 89.4 keV.", "The isomer shift is against Ru metal, from the density at the nucleus by a straight line that is fitted to the measured shifts of 11 sites. Four of those are complex ions, which we calculated in salts of our own choice.", "The values leave out spin–orbit coupling."], "structure": {"cell": {"a": 6.605}, "sites": [["Y", "4a", 0, 0, 0], ["Sc", "4b", 0.5, 0.5, 0.5], ["Ru", "4c", 0.25, 0.25, 0.25], ["Ir", "4d", 0.75, 0.75, 0.75]], "relaxed_in": "r²SCAN", "starting_structure": "a calculated one from the Alexandria database"}, "values": {"sites": {"Ru": {"isomer_shift_mm_per_s": -0.26, "quadrupole_coupling_mm_per_s": 0}}}, "ground_state": {"method": "r²SCAN", "program": "dft", "energy_above_hull_meV_per_atom": 58, "magnetic_order": "none"}, "notes_on_the_results": {"notes": ["By Löwdin's projections, Ru's d orbitals hold 7.59 electrons. These counts move charge from anions to cations, so they compare only between sites with like neighbours, and to about 0.03 electron."]}, "run_times": {"this_property": ["r²SCAN single point with electric field gradients, 2 runs (4 atoms): 14 s (5,488 k-points) and 33 s (24×24×24 k-mesh) on 4 vCPUs (AMD EPYC).", "r²SCAN single point (4 atoms, 14×14×14 k-mesh): 13 s on 4 vCPUs (AMD EPYC).", "Together these used 4.0 vCPU-minutes."]}}